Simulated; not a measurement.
{"material": "amorphous Nb₂₅Zr₂₃Te₅₂ oxide", "family": "optical oxide films and glasses", "design": {"base": "Te", "second": "Zr", "second_percent": 23, "third": "Nb", "third_percent": 25, "fourth": null, "fourth_percent": 0}, "nominal_atomic_percent": {"Nb": 8.0, "O": 68.0, "Te": 16.64, "Zr": 7.36}, "method": "One cell of this glass, which learned potentials quenched from the melt and DFT then relaxed. One cell's values scatter about the glass's. Springs kept the hot anions from pairing. So fast a quench leaves more disorder than a real glass has, and the composition may really crystallise or unmix. VASP then calculated the cells in r²SCAN+rVV10 at one k-point, without spin. A cell counts as relaxed if no force is over 0.15 eV/Å. A learned potential proposes how the ions follow a strain or a field, and directions in which it slides are pinned. That can leave one cell's modulus a fifth too high. The moduli are Voigt's averages, an upper bound. Neighbours are counted within 1.32 times the cation's usual distance to its three nearest anions, and their means are over the cations. The mean bond length averages each kind of bond's median. The formation energy is from the elements' crystals and molecules, whose runs had their own cutoff and k-meshes, with no correction. The electrons' responses are plain r²SCAN's. The spectrum is of independent electrons on a finer mesh, with the empty bands raised by HSE06's shift. Tauc's line is fitted where α is 30,000 to 200,000 per cm, and no gap is given where it ends well below the cells' lowest transitions. The index is at 633 nm, from ε∞ in a finite field, with that spectrum's dispersion.", "check_against_measurements": {"summary": "Against measurements on dense films and bulk glasses of oxides and oxynitrides, this method's mean error, and its root-mean-square error in a change, were: density 1% low and 5% (45 cases); Young's modulus 18% low and 21% (29 cases); index 1% high and 3% (34 cases); dielectric constant κ 3% low and 37% (76 cases); Tauc gap 13% low and 23% (31 cases, and 1 with no value). Over amorphous materials of all sorts, they were 1% high and 2% for 50 bond lengths, and 1% high and 13% for 53 coordination numbers. No formation energy or thermal conductivity was compared.", "properties": {"density": {"bar": "met", "least_change_taken_as_resolved": "12%"}, "Young's modulus": {"bar": "missed, with an error in a change of 21% (23% among films), against a bar of 11% and 64% for predicting no change", "least_change_taken_as_resolved": "26%"}, "refractive index": {"bar": "missed, with an error in a change of 4.1% among films, against a bar of 3.5% and 19% for predicting no change", "least_change_taken_as_resolved": "7%"}, "dielectric constant κ": {"bar": "missed, with an error in a change of 37% (45% among films), against a bar of 15% and 90% for predicting no change", "least_change_taken_as_resolved": "57%"}, "Tauc gap": {"bar": "missed, with an error in a change of 23%, against a bar of 9% and 39% for predicting no change", "least_change_taken_as_resolved": "26%"}, "mean bond length": {"bar": "missed, with an error in a change of 2.7% among films, against a bar of 2% and 22% for predicting no change", "least_change_taken_as_resolved": "4%"}, "mean coordination number": {"bar": "missed, with an error in a change of 13% (15% among films), against a bar of 10% and 69% for predicting no change", "least_change_taken_as_resolved": "17%"}}}, "atoms_in_the_cell": {"Nb": 8, "O": 68, "Te": 16, "Zr": 8}, "density_g_per_cm3": 4.956, "youngs_modulus_gpa": 42.93, "mean_coordination": 4.75, "mean_bond_length_angstrom": 1.998, "formation_energy_ev_per_atom": -2.203, "static_dielectric_constant": 19.35, "refractive_index": 2.099, "tauc_gap_ev": 3.939, "bulk_modulus_gpa": 34.123, "shear_modulus_gpa": 16.635, "electronic_dielectric_constant": 4.189, "hse06_gap_between_levels_at_gamma_ev": 3.834, "failures": [], "structure_from_the_learned_potential": {"cubic_cell_side_angstrom": 11.465, "positions_angstrom": {"Nb": [[11.1, 8.677, 5.274], [6.671, 0.374, 6.788], [0.413, 3.871, 0.761], [2.402, 4.764, 9.48], [0.239, 6.336, 7.995], [5.44, 5.882, 11.161], [1.205, 0.208, 3.582], [4.449, 6.709, 2.797]], "O": [[0.812, 10.973, 1.906], [8.403, 5.494, 4.797], [2.216, 0.87, 11.343], [0.397, 2.632, 10.736], [2.706, 9.94, 7.458], [9.785, 11.293, 1.198], [6.05, 4.05, 10.588], [11.053, 7.359, 9.282], [6.024, 5.578, 3.639], [9.554, 3.194, 8.207], [3.76, 5.911, 10.51], [2.051, 3.558, 1.781], [7.635, 5.423, 0.476], [8.62, 3.748, 2.401], [2.07, 6.418, 8.662], [8.186, 8.86, 8.44], [6.996, 7.086, 6.6], [5.628, 9.929, 1.866], [7.647, 1.906, 6.193], [2.548, 9.363, 0.595], [11.444, 1.441, 6.951], [8.189, 10.704, 10.457], [7.095, 0.872, 1.656], [0.781, 7.248, 4.055], [2.227, 0.457, 5.449], [10.917, 2.121, 1.412], [8.548, 1.187, 3.692], [3.955, 4.471, 8.231], [5.455, 7.086, 1.159], [10.397, 0.81, 9.785], [6.371, 6.679, 9.727], [4.917, 3.012, 3.626], [8.156, 9.586, 2.714], [7.143, 10.9, 5.232], [0.132, 10.085, 10.736], [1.478, 0.419, 8.876], [0.401, 7.88, 0.766], [2.087, 2.796, 8.771], [0.963, 9.845, 4.404], [2.776, 7.276, 2.233], [4.4, 7.692, 7.492], [11.158, 4.893, 2.275], [11.178, 1.137, 4.152], [5.789, 4.154, 6.035], [6.19, 0.58, 8.779], [0.415, 7.766, 6.629], [10.005, 4.686, 0.107], [4.937, 7.917, 3.989], [4.992, 1.026, 6.293], [10.929, 10.171, 6.458], [3.43, 3.205, 10.786], [9.334, 8.061, 5.285], [10.177, 5.589, 6.958], [5.669, 9.89, 7.135], [4.549, 4.782, 1.394], [1.366, 5.047, 11.135], [3.18, 3.319, 5.825], [9.816, 3.224, 5.385], [8.515, 11.431, 7.674], [5.704, 9.434, 9.852], [4.919, 0.272, 3.551], [1.643, 5.511, 6.226], [2.565, 1.41, 3.126], [10.695, 8.927, 2.881], [3.226, 5.498, 4.029], [0.479, 4.509, 8.717], [8.272, 2.527, 11.301], [2.963, 10.039, 3.129]], "Te": [[4.07, 10.954, 1.929], [3.952, 4.955, 6.407], [1.336, 8.632, 10.766], [4.048, 9.165, 6.389], [9.355, 10.315, 8.889], [8.869, 4.261, 6.763], [9.541, 1.281, 5.38], [1.352, 5.42, 4.367], [7.617, 7.216, 4.853], [6.305, 11.102, 10.4], [7.975, 4.17, 10.481], [2.993, 1.379, 9.69], [9.543, 9.409, 1.469], [9.298, 5.387, 1.771], [3.808, 3.082, 1.237], [6.502, 3.87, 4.266]], "Zr": [[1.135, 11.239, 6.968], [6.347, 8.114, 8.335], [8.865, 1.811, 1.687], [6.906, 11.112, 3.191], [3.796, 1.694, 4.827], [0.09, 0.609, 0.009], [11.325, 2.363, 8.72], [1.417, 8.732, 2.42]]}}, "structure_relaxed_by_dft": {"cubic_cell_side_angstrom": 11.553, "positions_angstrom": {"Nb": [[11.318, 8.776, 5.418], [6.728, 0.255, 6.761], [0.261, 3.975, 0.795], [2.352, 4.676, 9.616], [0.318, 6.321, 7.992], [5.349, 5.904, 11.251], [1.195, 0.319, 3.627], [4.568, 6.87, 2.837]], "O": [[0.786, 11.212, 1.943], [8.605, 5.662, 4.862], [2.098, 0.924, 11.434], [0.212, 2.728, 10.878], [2.754, 9.736, 7.16], [9.805, 11.433, 1.162], [5.991, 4.061, 10.757], [11.345, 7.382, 9.304], [6.119, 5.652, 3.602], [9.565, 3.2, 8.2], [3.666, 5.939, 10.587], [1.911, 3.675, 1.834], [7.564, 5.436, 0.518], [8.521, 3.78, 2.475], [2.196, 6.235, 8.535], [8.373, 8.708, 8.663], [7.209, 7.253, 6.658], [5.525, 10.027, 1.79], [7.735, 1.792, 6.228], [2.609, 9.577, 0.646], [0.198, 1.401, 7.183], [8.33, 10.837, 10.394], [7.162, 0.799, 1.694], [0.81, 7.473, 4.089], [2.285, 0.458, 5.453], [10.891, 2.196, 1.477], [8.647, 1.158, 3.758], [3.946, 4.206, 8.411], [5.441, 7.158, 1.109], [10.645, 0.767, 9.803], [6.292, 6.691, 9.804], [5.012, 3.068, 3.721], [8.171, 9.603, 2.521], [7.089, 10.871, 5.165], [0.122, 10.178, 10.955], [2.071, 0.029, 8.937], [0.619, 7.926, 0.711], [2.012, 2.638, 9.008], [0.82, 10.036, 4.385], [2.846, 7.467, 2.403], [4.589, 7.65, 7.453], [11.053, 4.957, 2.339], [11.292, 1.283, 4.225], [5.743, 4.421, 6.132], [6.309, 0.566, 8.771], [0.564, 7.775, 6.686], [9.918, 4.74, 0.184], [5.242, 8.143, 3.856], [5.052, 0.932, 6.287], [11.214, 10.202, 6.696], [3.337, 3.301, 10.998], [9.519, 8.267, 5.371], [10.196, 5.648, 7.136], [5.74, 9.912, 7.233], [4.414, 4.908, 1.471], [1.249, 5.083, 11.211], [3.253, 3.289, 5.897], [9.863, 3.265, 5.44], [8.547, 11.163, 7.559], [5.867, 9.53, 9.914], [4.923, 0.292, 3.501], [1.344, 5.39, 6.048], [2.581, 1.518, 3.171], [10.761, 9.054, 2.668], [3.416, 5.833, 4.296], [0.498, 4.482, 8.783], [8.236, 2.54, 11.438], [2.899, 10.236, 3.157]], "Te": [[4.002, 11.092, 1.895], [3.885, 4.899, 6.653], [1.441, 8.84, 10.855], [4.26, 9.091, 6.296], [9.462, 10.234, 8.871], [8.932, 4.328, 6.796], [9.613, 1.327, 5.4], [1.51, 5.64, 4.226], [7.847, 7.377, 4.931], [6.456, 11.221, 10.4], [7.91, 4.187, 10.637], [3.069, 1.337, 9.883], [9.592, 9.532, 1.305], [9.201, 5.423, 1.858], [3.676, 3.212, 1.324], [6.492, 4.01, 4.388]], "Zr": [[1.338, 11.307, 7.075], [6.437, 8.143, 8.438], [8.861, 1.848, 1.756], [6.867, 11.048, 3.126], [3.855, 1.674, 4.845], [0.013, 0.683, 0.075], [11.321, 2.425, 8.815], [1.396, 8.887, 2.429]]}}, "run_times": ["melt and quench on the learned potential PET-MAD-S 1.6 (with VASP's single points, to correct its pressure), 6 runs (100 atoms): 8,429 to 11,486 s each on 4 vCPUs (AMD EPYC).", "r²SCAN+rVV10 relaxation in VASP, 6 runs (100 atoms): 246 to 1,043 s each on 16 vCPUs (AMD EPYC, Intel Xeon).", "r²SCAN response to a field in VASP, 4 runs (100 atoms): 1,514 to 2,076 s each on 16 vCPUs (AMD EPYC, Intel Xeon).", "r²SCAN+rVV10 force constants in VASP, 4 runs (100 atoms): 425 to 1,130 s each on 16 vCPUs (AMD EPYC, Intel Xeon).", "r²SCAN+rVV10 elastic constants in VASP, 6 runs (100 atoms): 488 to 953 s each on 16 vCPUs (AMD EPYC, Intel Xeon).", "HSE06 levels in VASP, 4 runs (100 atoms): 232 to 320 s each on 16 vCPUs (AMD EPYC, Intel Xeon).", "r²SCAN optical spectrum in VASP, 4 runs (100 atoms): 474 to 835 s each on 16 vCPUs (AMD EPYC, Intel Xeon)."]}